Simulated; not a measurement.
{"formula": "Zr6Co2Ga", "space_group": "Immm", "property": "magnetic ground state among collinear orders", "method": {"name": "r²SCAN", "program": "dft", "known_error": "On metals of V to Ni other than oxides and halides in our tests, it told rightly whether a magnet has a net moment or is an antiferromagnet in 82 of 96, made strong magnets' net moments 14% too large on average, and gave moments to 13 of 22 that have no magnetic order. Its competing phases and elements may have used any of our builds. Put on one zero, their energies agreed within 0.13 meV per atom in nine of ten, but about one magnetic run in fifty ended in another state."}, "notes": ["The moments are spins alone, and a site's is that within a sphere whose radius is about 0.4 of its atom's shortest bond.", "A label such as Zr1 counts that element's sites, in the structure's order.", "r²SCAN puts the magnetic metals Cr, Fe and Co too low in energy beside many of their compounds, so one that has been made can seem unstable, most of all where that element is among its competing phases.", "Plain r²SCAN's moments in the antiferromagnetic metals that we tested were about right where the measured ones are large, but 1 to 2 μB too high where those are about 2 μB or less. Plain r²SCAN also gives moments, small or large, to many metals that have no magnetic order."], "caution": "Some of these results are doubtful; see the notes after them.", "structure": {"cell": {"a": 8.462, "b": 8.583, "c": 9.688}, "sites": [["Zr", "8l", 0, 0.3009, 0.2329], ["Zr", "8m", 0.1948, 0, 0.1711], ["Zr", "8n", 0.2986, 0.3176, 0], ["Co", "4g", 0, 0.1552, 0], ["Co", "4i", 0, 0, 0.37], ["Ga", "2b", 0, 0.5, 0.5], ["Ga", "2d", 0.5, 0, 0.5]], "relaxed_in": "r²SCAN", "starting_structure": "a calculated one from the Alexandria database"}, "values": {"magnetic_order": "antiferromagnetic", "kind_of_order_is_decided_in_this_method": true, "net_moment_μB_per_formula_unit": 0.0, "site_moments_μB": {"Zr1": [0.11, -0.11], "Co1": [0.64, -0.64]}, "list_of_orders": [{"order": "parallel spins", "energy_meV_per_magnetic_atom": 0}, {"order": "the ground state's order (spins opposed in all of the Co1–Co1 pairs at 2.75 Å, all at 5.82 Å and all at 6.63 Å)", "energy_meV_per_magnetic_atom": 2.1}, {"order": "spins opposed in none of the Co1–Co1 pairs at 2.75 Å, none at 5.82 Å and all at 6.63 Å", "energy_meV_per_magnetic_atom": 3.3}, {"order": "spins opposed in none of the Co1–Co1 pairs at 2.75 Å, none at 5.82 Å and half at 6.63 Å", "energy_meV_per_magnetic_atom": 10.6}]}, "ground_state": {"method": "r²SCAN", "program": "dft", "energy_above_hull_meV_per_atom": 104}, "notes_on_the_results": {"notes": ["By their coarse meshes of k-points, the list's energies can be several meV off.", "Spins are opposed in all of the Co1–Co1 pairs at 2.66 Å. The spins form alternating (011) layers, 2.0 to 4.4 Å apart.", "This is the lowest state found from ten collinear starts. The list's distances and energies, per magnetic atom, are from rougher runs with fewer k-points, on the structure relaxed from parallel spins. With the two compared states relaxed and with the full k-points, this state lies 5.8 meV per magnetic atom below parallel spins. The list leaves out further states, from +11.1 up. The atoms that count as magnetic here are half of the Co."]}}